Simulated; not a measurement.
{"formula": "Hf2Fe", "space_group": "Fd-3m", "property": "magnetic ordering temperature, exchange couplings and magnons", "method": {"name": "r²SCAN linear response, with a classical Monte Carlo", "program": "The DFT code and UppASD 6.0.2"}, "notes": ["The spins are turned slightly, with all the electrons free to relax, and the energy is mapped on E = −Σ J e·e over pairs of unit vectors, so a positive J favours parallel spins.", "The response is on a k-mesh of 64 points, with 492 empty bands and a smearing of 0.1 eV.", "The model leaves out anisotropy, which can hold a collinear order against a small gain.", "The Curie–Weiss temperature is much rougher than an ordering temperature, and can have the wrong sign where couplings compete.", "The spins' sizes are as the DFT code shares out the whole cell's spin among its atoms, which gives them much of what they induce around them.", "A coupling's neighbours are the number of such pairs that an atom of its first site has, on average.", "An element's sites are numbered as they come in the structure.", "The values leave out spin–orbit coupling.", "The remaining notes are on the crystal's structure and ground state.", "r²SCAN puts the magnetic metals Cr, Fe and Co too low in energy beside many of their compounds, so one that has been made can seem unstable, most of all where that element is among its competing phases.", "r²SCAN can give a metal moments that are too large, or that the real one lacks, and can choose the wrong order."], "caution": "Some of these results are doubtful; see the notes after them.", "structure": {"origin_choice": 2, "cell": {"a": 12.056}, "sites": [["Hf", "16c", 0, 0, 0], ["Hf", "48f", 0.4358, 0.125, 0.125], ["Fe", "32e", 0.2132, 0.2132, 0.2132]], "relaxed_in": "r²SCAN", "starting_structure": "a measured one from the Crystallography Open Database"}, "values": {"neel_temperature_K": null, "mean_field_temperature_K": null, "curie_weiss_temperature_K": 281, "model_keeps_the_order": false, "magnon_bandwidth_meV": null, "mean_spins_as_shares_of_the_whole_spin_μB": {"Fe": 1.27}, "chief_couplings": [{"pair": "Fe–Fe", "distance_Å": 3.01, "neighbours": 0.5, "spins": "parallel", "J_meV": 42.7}, {"pair": "Fe–Fe", "distance_Å": 3.01, "neighbours": 2, "spins": "parallel", "J_meV": 30.4}, {"pair": "Fe–Fe", "distance_Å": 3.01, "neighbours": 0.5, "spins": "parallel", "J_meV": 19.3}, {"pair": "Fe–Fe", "distance_Å": 4.35, "neighbours": 1, "spins": "parallel", "J_meV": 6.9}, {"pair": "Fe–Fe", "distance_Å": 4.35, "neighbours": 3, "spins": "opposed", "J_meV": -4.9}, {"pair": "Fe–Fe", "distance_Å": 4.35, "neighbours": 2, "spins": "parallel", "J_meV": 0.3}, {"pair": "Fe–Fe", "distance_Å": 5.29, "neighbours": 3, "spins": "half opposed", "J_meV": {"from": 6.5, "to": 19.6}}, {"pair": "Fe–Fe", "distance_Å": 5.52, "neighbours": 2, "spins": "opposed", "J_meV": -11.1}, {"pair": "Fe–Fe", "distance_Å": 5.52, "neighbours": 0.5, "spins": "parallel", "J_meV": -5.6}, {"pair": "Fe–Fe", "distance_Å": 5.52, "neighbours": 0.5, "spins": "parallel", "J_meV": -1.2}, {"pair": "Fe–Fe", "distance_Å": 6.68, "neighbours": 3, "spins": "67% opposed", "J_meV": -1.5}, {"pair": "Fe–Fe", "distance_Å": 6.68, "neighbours": 2, "spins": "parallel", "J_meV": 1.0}, {"pair": "Fe–Fe", "distance_Å": 6.68, "neighbours": 1, "spins": "opposed", "J_meV": -0.3}, {"pair": "Fe–Fe", "distance_Å": 7.03, "neighbours": 3, "spins": "half opposed", "J_meV": {"from": -4.5, "to": -1.1}}, {"pair": "Fe–Fe", "distance_Å": 8.52, "neighbours": 12, "spins": "67% opposed", "J_meV": {"from": -1.8, "to": -0.1}}]}, "ground_state": {"method": "r²SCAN", "program": "dft", "energy_above_hull_meV_per_atom": 81, "magnetic_order": "antiferromagnetic"}, "notes_on_the_results": {"notes": ["In this calculation it is a metal. The moments on Hf1 (0.27 μB) and Hf2 (0.24 μB) count as induced, and not as spins. Its k-mesh is coarser than usual, since the response on the usual one is too large for what a run is given here, so the couplings are less well converged.", "All of one atom's couplings add up to: Fe +147 meV. In such a sum each counts as positive where it favours this order. The model fades them out between 7 and 14 Å, and each sum is of the faded ones, though the chief couplings are given whole. Pairs that the crystal's symmetry relates have different couplings in this order, which no Heisenberg model on a rigid lattice would give. One cause may be that the order strains the cell, so that the pairs' lengths differ from those listed by up to 0.03 Å. The couplings are therefore averaged for all but the magnons, and then add up to: Fe +107 meV. In the model, parallel spins lie 17 meV per spin above this order, with the structure held.", "Cooled in UppASD, the model ends in a spiral or canted state, 3.2 meV per spin below this order. That gain is 5.7% of the cooled state's energy. In that state the Fe–Fe pairs at 5.29 Å that are opposed in this order have a mean cosine of +0.42, and the Fe–Fe pairs at 5.52 Å that are opposed in this order have a mean cosine of −0.26.", "In a classical Monte Carlo (UppASD) the cooled state orders at 57 K, against 442 K in mean field. Since that state isn't the collinear order that was calculated, neither of its temperatures is given as a value. Couplings from small turns may not hold so far from the calculated order, so they suggest only that turning some spins would lower it. Many other orders have almost the same energy, and the order in which the simulated sample began may only be frozen in, so the Monte Carlo's figure is an upper bound.", "The remaining notes are on the crystal's structure and ground state.", "In its magnetic order, a distortion strains the crystal by up to 0.2% and shifts atoms by up to 0.03 Å, which is averaged out in the structure that is given."]}, "run_times": {"this_property": ["r²SCAN single point (48 atoms, 24 k-points, spin-polarised, light settings): 43 s on 16 vCPUs (AMD EPYC).", "r²SCAN single point with exchange couplings, out of memory (48 atoms, 96 k-points, spin-polarised): 33 s on 16 vCPUs (Intel Xeon).", "r²SCAN single point with exchange couplings (48 atoms, 64 k-points, spin-polarised): 2.4 h on 32 vCPUs (AMD EPYC).", "UppASD, classical Heisenberg Monte Carlo temperature scan with the model's ground state and spin waves (16 spins and 1,576 couplings per cell, supercells of some thousands of spins): 77 s on 16 vCPUs (AMD EPYC).", "Together these used 76 vCPU-hours."]}}